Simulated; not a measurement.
{"material": "Zr on AlN(0001)", "family": "contacts to nitride semiconductors", "design": {"semiconductor": "AlN", "face": "(0001)", "contact": "Zr"}, "name": "Zr on AlN(0001)", "semiconductor": "AlN", "semiconductor_face": "(0001)", "contact": "Zr", "contact_structure": "hcp", "contact_space_group": "P6_3/mmc", "spin": "none, so any magnetic order is left out", "terminating_element": null, "segregated_element": null, "method": "Periodic cells of alternating semiconductor and contact, each with two interfaces and its own orientation of the contact, which takes the strain. The learned potential PET-MAD chose each cell's endings and arrangement. Our DFT code then relaxed all but the semiconductor's middle in r²SCAN (PAW, 480 eV). A barrier joins r²SCAN's Fermi level to the bulk's HSE06 band edges through the electrostatic potential in that middle, with spin–orbit coupling in the valence edge. It is the named face's, and the interface energy is the mean of that face's and the opposite one's. The interface energy is against the bulk semiconductor and the strained contact, whose strain energy is the learned potential's, at the chemical potentials given, which are in the middle of any range that is left free, and against the pure element for any added atoms. That with no reservoir has each cell at the potentials that favour it least, of those that the two crystals allow. A relaxation has settled once its forces are under 0.12 eV/Å and the next step promises under 0.03 eV, or once they are under 0.35 eV/Å and two steps have gained under 0.03 eV.", "check_against_measurements": {"summary": "This method failed its comparison with measurements on such contacts. Against published electron barriers of 13 contacts on GaN and AlN, it was 1.16 eV off (root mean square), though studies of n-type and p-type layers differ by more than that among themselves. Within one study, the difference between two contacts was 1.00 eV off, which is worse than the 0.42 eV of predicting none. AlGaN₂, BN, most compounds and interface energies are unchecked. That comparison came before the search was made to favour stoichiometric faces, and a rerun of most of its cases was still worse than predicting none. The calculated gaps of GaN and AlN are 3.15 and 5.61 eV, against a measured 3.43 (Liu et al., MRS Proceedings) and 6.02 (Physical Review B 82, 075208, 2010). So these values are this method's, and aren't known to be a real contact's.", "properties": {}}, "notes": ["on this polar face the barrier is rough, as the potential's slope in the semiconductor's middle is followed in a straight line to the face", "every interface is clean and at 0 K; the search lets the outer 3 to 4 Å of each crystal mix, which for a reactive metal can take up most or all of the contact, as that may be only 11 Å thick", "the search is short and can miss the lowest arrangement, and the barriers have no image lowering or band bending", "the k-mesh is shifted to leave out the zone's centre, so states at a band's very edge aren't sampled; a negative barrier means that the Fermi level lies in the band, and its size is rough", "VASP supplied the band edges' small steps from the k-mesh to the true extrema, and the spin–orbit shift", "in choosing the cells, any more or less N than a stoichiometric face has was priced at whichever end of the semiconductor's range of chemical potentials favours it least", "the search could add or remove outer atoms, so the element that meets the contact needn't be the one that usually ends this face"], "caution": "Some of these results are doubtful; see the notes after them.", "electron_barrier_eV": 3.17, "hole_barrier_eV": 2.44, "hse06_band_gap_eV": 5.61, "interface_energy_J_per_m2": 0.13, "interface_energy_with_no_reservoir_J_per_m2": 0.59, "values_are": "means over the cells", "cells_without_a_result": 0, "barrier_standard_error_eV": 0.19, "barrier_standard_error_is": "from the 0.27 eV by which such a contact's cells usually scatter", "chemical_potentials_against_the_elements_eV": {"Al": -1.63, "N": -1.63, "Zr": 0.0}, "cells": [{"contact_face": "(0001)", "contact_strains_percent": [-4.3, -4.3], "area_angstrom2": 25.1, "formula": "Al27N28Zr18", "electron_barrier_eV": 3.23, "hole_barrier_eV": 2.38, "interface_energy_J_per_m2": -0.08, "rough_electron_barrier_at_the_opposite_face_eV": 0.4, "k_mesh": [6, 6, 1], "largest_force_eV_per_angstrom": 0.04, "relaxation_settled": true, "thickest_mixed_layer_angstrom": 1.4, "contact_atoms": 18, "contact_atoms_over_3.6_angstrom_from_the_semiconductors": 9, "structure_from_the_learned_potential": {"lattice_angstrom": [[0.0, 5.38, 0.0], [-4.659, -2.69, 0.0], [1.568, 0.91, 38.228]], "species": ["Zr", "Zr", "Zr", "N", "Zr", "Zr", "Zr", "N", "N", "N", "Al", "Al", "Al", "N", "N", "N", "Al", "Al", "Al", "N", "N", "N", "Al", "Al", "Al", "N", "N", "N", "Al", "Al", "Al", "N", "N", "N", "Al", "Al", "Al", "N", "N", "N", "Al", "Al", "Al", "N", "N", "N", "Al", "Al", "Al", "N", "N", "N", "Al", "Al", "Al", "N", "N", "N", "Al", "Al", "Al", "Zr", "Zr", "Zr", "Zr", "Zr", "Zr", "Zr", "Zr", "Zr", "Zr", "Zr", "Zr"], "cartesian_positions_angstrom": [[-4.635, -0.888, -14.835], [-3.105, 1.765, -14.838], [-1.57, -0.889, -14.832], [-3.102, -0.004, -13.468], [-4.626, 0.875, -12.13], [-3.106, -1.761, -12.128], [-1.583, 0.876, -12.127], [-1.552, 2.688, -10.361], [-4.658, -2.692, -10.361], [-3.105, -0.002, -10.343], [-1.545, 4.477, -9.656], [-0.005, 1.788, -9.656], [-3.105, 1.798, -9.656], [-1.552, -0.898, -7.804], [-3.106, 1.792, -7.804], [0.0, 1.792, -7.804], [-3.106, -0.001, -7.158], [-1.553, 2.689, -7.158], [-0.0, -0.001, -7.157], [-3.106, -0.001, -5.293], [-0.0, -0.001, -5.293], [-1.553, 2.689, -5.293], [-0.0, 1.793, -4.661], [-1.553, 4.483, -4.661], [-3.106, 1.793, -4.661], [0.0, 1.793, -2.781], [-1.553, 4.483, -2.781], [-3.106, 1.793, -2.781], [-3.106, 0.0, -2.193], [0.0, 0.0, -2.193], [-1.553, 2.69, -2.193], [-3.106, 0.0, -0.294], [0.0, 0.0, -0.294], [-1.553, 2.69, -0.294], [0.0, 1.793, 0.294], [-1.553, 4.483, 0.294], [-3.106, 1.793, 0.294], [0.0, 1.793, 2.193], [-1.553, 4.483, 2.193], [-3.106, 1.793, 2.193], [-3.106, 0.0, 2.781], [0.0, 0.0, 2.781], [-1.553, 2.69, 2.781], [-3.106, 0.001, 4.691], [-0.0, 0.0, 4.691], [-1.552, 2.691, 4.691], [0.0, 1.794, 5.259], [-1.553, 4.484, 5.259], [-3.106, 1.795, 5.259], [0.001, 1.796, 7.179], [-1.553, -0.895, 7.179], [-3.106, 1.795, 7.179], [-3.106, 0.003, 7.734], [-0.0, 0.003, 7.733], [-1.553, 2.692, 7.733], [-0.001, 0.002, 9.661], [-3.107, 0.002, 9.662], [-1.554, 2.692, 9.659], [-3.106, 1.796, 10.227], [-1.553, -0.895, 10.227], [-0.001, 1.795, 10.227], [-1.548, 2.691, 12.635], [-3.102, 0.0, 12.631], [-4.654, 2.691, 12.633], [-4.648, -0.907, 15.331], [-1.544, -0.908, 15.331], [-3.096, 1.781, 15.33], [-1.544, 2.688, 18.027], [-3.096, -0.001, 18.026], [-4.649, 2.688, 18.024], [-3.093, 1.801, 20.709], [-4.639, -0.891, 20.709], [-1.534, 4.488, 20.71]]}, "structure_relaxed_in_r2scan": {"lattice_angstrom": [[0.0, 5.38, 0.0], [-4.659, -2.69, 0.0], [1.573, 0.893, 38.254]], "species": ["Zr", "Zr", "Zr", "N", "Zr", "Zr", "Zr", "N", "N", "N", "Al", "Al", "Al", "N", "N", "N", "Al", "Al", "Al", "N", "N", "N", "Al", "Al", "Al", "N", "N", "N", "Al", "Al", "Al", "N", "N", "N", "Al", "Al", "Al", "N", "N", "N", "Al", "Al", "Al", "N", "N", "N", "Al", "Al", "Al", "N", "N", "N", "Al", "Al", "Al", "N", "N", "N", "Al", "Al", "Al", "Zr", "Zr", "Zr", "Zr", "Zr", "Zr", "Zr", "Zr", "Zr", "Zr", "Zr", "Zr"], "cartesian_positions_angstrom": [[-4.648, -0.882, -14.819], [-3.114, 1.775, -14.819], [-1.579, -0.883, -14.827], [-3.107, -0.0, -13.446], [-4.623, 0.875, -12.072], [-3.103, -1.751, -12.072], [-1.589, 0.872, -12.072], [-1.552, 2.689, -10.295], [-4.659, -2.691, -10.295], [-3.105, -0.001, -10.295], [-1.548, 4.479, -9.657], [-0.005, 1.79, -9.657], [-3.106, 1.798, -9.657], [-1.553, -0.897, -7.772], [-3.106, 1.792, -7.773], [0.0, 1.793, -7.773], [-3.106, -0.001, -7.169], [-1.553, 2.689, -7.169], [0.0, -0.0, -7.169], [-3.106, -0.0, -5.279], [0.0, -0.0, -5.279], [-1.553, 2.689, -5.279], [0.0, 1.793, -4.672], [-1.553, 4.483, -4.672], [-3.106, 1.793, -4.672], [0.0, 1.793, -2.781], [-1.553, 4.483, -2.781], [-3.106, 1.793, -2.781], [-3.106, 0.0, -2.193], [0.0, 0.0, -2.193], [-1.553, 2.69, -2.193], [-3.106, 0.0, -0.294], [0.0, 0.0, -0.294], [-1.553, 2.69, -0.294], [0.0, 1.793, 0.294], [-1.553, 4.483, 0.294], [-3.106, 1.793, 0.294], [0.0, 1.793, 2.193], [-1.553, 4.483, 2.193], [-3.106, 1.793, 2.193], [-3.106, 0.0, 2.781], [0.0, 0.0, 2.781], [-1.553, 2.69, 2.781], [-3.106, 0.0, 4.67], [-0.0, 0.0, 4.67], [-1.553, 2.69, 4.671], [0.0, 1.793, 5.278], [-1.553, 4.483, 5.278], [-3.106, 1.793, 5.278], [0.0, 1.793, 7.168], [-1.553, -0.896, 7.168], [-3.106, 1.794, 7.168], [-3.106, 0.0, 7.776], [0.0, 0.0, 7.776], [-1.553, 2.69, 7.775], [0.0, 0.0, 9.666], [-3.106, 0.0, 9.666], [-1.553, 2.69, 9.665], [-3.106, 1.794, 10.298], [-1.553, -0.897, 10.298], [0.0, 1.794, 10.298], [-1.553, 2.691, 12.776], [-3.106, 0.001, 12.775], [-4.659, 2.691, 12.774], [-4.658, -0.898, 15.397], [-1.55, -0.893, 15.396], [-3.11, 1.797, 15.389], [-1.554, 2.689, 18.1], [-3.102, 0.008, 18.101], [-4.657, 2.693, 18.108], [-3.086, 1.789, 20.785], [-4.63, -0.898, 20.784], [-1.531, 4.469, 20.784]]}}, {"contact_face": "(10-10)", "contact_strains_percent": [4.4, -4.3], "area_angstrom2": 33.4, "formula": "Al36N37Zr20", "electron_barrier_eV": 3.12, "hole_barrier_eV": 2.49, "interface_energy_J_per_m2": 0.35, "rough_electron_barrier_at_the_opposite_face_eV": 0.4, "k_mesh": [6, 6, 1], "largest_force_eV_per_angstrom": 0.031, "relaxation_settled": true, "thickest_mixed_layer_angstrom": 1.4, "contact_atoms": 20, "contact_atoms_over_3.6_angstrom_from_the_semiconductors": 9, "structure_from_the_learned_potential": {"lattice_angstrom": [[6.212, 0.0, 0.0], [-3.106, 5.38, 0.0], [-1.555, 2.681, 35.566]], "species": ["Zr", "Zr", "N", "Zr", "Zr", "Zr", "Zr", "N", "N", "N", "N", "Al", "Al", "Al", "Al", "N", "N", "N", "N", "Al", "Al", "Al", "Al", "N", "N", "N", "N", "Al", "Al", "Al", "Al", "N", "N", "N", "N", "Al", "Al", "Al", "Al", "N", "N", "N", "N", "Al", "Al", "Al", "Al", "N", "N", "N", "N", "Al", "Al", "Al", "Al", "N", "N", "N", "N", "Al", "Al", "Al", "Al", "N", "N", "N", "N", "Al", "Al", "Al", "Al", "N", "N", "N", "N", "Al", "Al", "Al", "Al", "Zr", "Zr", "Zr", "Zr", "Zr", "Zr", "Zr", "Zr", "Zr", "Zr", "Zr", "Zr", "Zr", "Zr"], "cartesian_positions_angstrom": [[1.551, 4.474, -14.816], [3.108, 1.79, -14.808], [1.556, 2.684, -13.434], [0.023, 3.569, -12.134], [1.554, 0.92, -12.129], [3.084, 3.573, -12.131], [4.66, 0.891, -12.118], [3.1, -0.005, -10.359], [1.554, 2.688, -10.346], [-3.099, 5.374, -10.36], [-1.552, 2.695, -10.36], [-0.001, 1.79, -9.657], [-1.552, 4.481, -9.652], [1.554, 4.484, -9.657], [3.11, 1.79, -9.656], [1.553, 4.482, -7.805], [3.107, 1.792, -7.805], [-0.0, 1.792, -7.806], [-1.552, 4.482, -7.802], [-1.553, 2.688, -7.156], [6.211, -0.001, -7.157], [1.553, 2.689, -7.158], [3.106, -0.0, -7.157], [-0.001, -0.001, -5.293], [-1.553, 2.688, -5.292], [3.106, -0.001, -5.293], [1.553, 2.689, -5.294], [1.553, 4.482, -4.661], [3.106, 1.792, -4.661], [-1.553, 4.482, -4.661], [0.0, 1.792, -4.661], [1.553, 4.483, -2.781], [3.106, 1.793, -2.781], [-1.553, 4.483, -2.781], [0.0, 1.793, -2.781], [0.0, 0.0, -2.193], [-1.553, 2.69, -2.193], [3.106, 0.0, -2.193], [1.553, 2.69, -2.193], [0.0, 0.0, -0.294], [-1.553, 2.69, -0.294], [3.106, 0.0, -0.294], [1.553, 2.69, -0.294], [1.553, 4.483, 0.294], [3.106, 1.793, 0.294], [-1.553, 4.483, 0.294], [0.0, 1.793, 0.294], [1.553, 4.483, 2.193], [3.106, 1.793, 2.193], [-1.553, 4.483, 2.193], [0.0, 1.793, 2.193], [0.0, 0.0, 2.781], [-1.553, 2.69, 2.781], [3.106, 0.0, 2.781], [1.553, 2.69, 2.781], [0.001, 0.001, 4.691], [-1.553, 2.69, 4.69], [3.106, 0.001, 4.689], [1.554, 2.69, 4.689], [1.553, 4.484, 5.257], [3.106, 1.794, 5.258], [-1.552, 4.484, 5.258], [0.0, 1.794, 5.258], [3.106, 1.794, 7.179], [1.554, 4.485, 7.178], [-1.552, 4.485, 7.178], [0.001, 1.795, 7.178], [3.106, 0.001, 7.734], [1.553, 2.692, 7.733], [4.66, 2.692, 7.732], [3.107, 5.382, 7.732], [3.106, 0.002, 9.663], [1.554, 2.691, 9.661], [4.66, 2.692, 9.658], [3.108, 5.382, 9.658], [-1.553, 4.484, 10.227], [0.0, 1.794, 10.227], [1.556, 4.485, 10.224], [3.108, 1.796, 10.224], [-3.101, 5.38, 12.64], [-1.548, 2.688, 12.639], [1.555, 2.69, 12.627], [3.109, 0.0, 12.623], [-0.0, 1.764, 15.336], [-1.553, 4.453, 15.331], [3.102, 1.766, 15.324], [1.55, 4.459, 15.325], [0.002, -0.017, 18.03], [-1.565, 2.69, 18.025], [1.564, 2.693, 18.025], [3.107, -0.005, 18.026], [-0.001, 1.778, 20.688], [-1.551, 4.466, 20.758]]}, "structure_relaxed_in_r2scan": {"lattice_angstrom": [[6.212, 0.0, 0.0], [-3.106, 5.38, 0.0], [-1.558, 2.692, 35.577]], "species": ["Zr", "Zr", "N", "Zr", "Zr", "Zr", "Zr", "N", "N", "N", "N", "Al", "Al", "Al", "Al", "N", "N", "N", "N", "Al", "Al", "Al", "Al", "N", "N", "N", "N", "Al", "Al", "Al", "Al", "N", "N", "N", "N", "Al", "Al", "Al", "Al", "N", "N", "N", "N", "Al", "Al", "Al", "Al", "N", "N", "N", "N", "Al", "Al", "Al", "Al", "N", "N", "N", "N", "Al", "Al", "Al", "Al", "N", "N", "N", "N", "Al", "Al", "Al", "Al", "N", "N", "N", "N", "Al", "Al", "Al", "Al", "Zr", "Zr", "Zr", "Zr", "Zr", "Zr", "Zr", "Zr", "Zr", "Zr", "Zr", "Zr", "Zr", "Zr"], "cartesian_positions_angstrom": [[1.548, 4.488, -14.781], [3.113, 1.786, -14.77], [1.552, 2.69, -13.43], [0.029, 3.57, -12.08], [1.553, 0.929, -12.078], [3.078, 3.57, -12.08], [4.66, 0.896, -12.056], [3.102, -0.003, -10.299], [1.553, 2.69, -10.286], [-3.102, 5.377, -10.299], [-1.553, 2.695, -10.3], [-0.001, 1.793, -9.658], [-1.553, 4.483, -9.656], [1.553, 4.484, -9.658], [3.106, 1.793, -9.658], [1.553, 4.484, -7.772], [3.107, 1.792, -7.772], [-0.001, 1.792, -7.772], [-1.553, 4.483, -7.77], [-1.553, 2.69, -7.169], [6.212, -0.0, -7.169], [1.553, 2.69, -7.171], [3.106, -0.0, -7.169], [-0.0, -0.0, -5.278], [-1.553, 2.69, -5.278], [3.106, -0.0, -5.278], [1.553, 2.69, -5.28], [1.553, 4.483, -4.672], [3.106, 1.793, -4.672], [-1.553, 4.483, -4.672], [0.0, 1.793, -4.672], [1.553, 4.483, -2.781], [3.106, 1.793, -2.781], [-1.553, 4.483, -2.781], [0.0, 1.793, -2.781], [0.0, 0.0, -2.193], [-1.553, 2.69, -2.193], [3.106, 0.0, -2.193], [1.553, 2.69, -2.193], [0.0, 0.0, -0.294], [-1.553, 2.69, -0.294], [3.106, 0.0, -0.294], [1.553, 2.69, -0.294], [1.553, 4.483, 0.294], [3.106, 1.793, 0.294], [-1.553, 4.483, 0.294], [0.0, 1.793, 0.294], [1.553, 4.483, 2.193], [3.106, 1.793, 2.193], [-1.553, 4.483, 2.193], [0.0, 1.793, 2.193], [0.0, 0.0, 2.781], [-1.553, 2.69, 2.781], [3.106, 0.0, 2.781], [1.553, 2.69, 2.781], [0.0, -0.0, 4.671], [-1.553, 2.689, 4.671], [3.106, -0.0, 4.671], [1.553, 2.689, 4.671], [1.553, 4.482, 5.277], [3.106, 1.793, 5.277], [-1.553, 4.482, 5.277], [0.0, 1.793, 5.278], [3.106, 1.793, 7.168], [1.554, 4.482, 7.168], [-1.554, 4.482, 7.168], [-0.0, 1.792, 7.17], [3.106, -0.001, 7.77], [1.554, 2.689, 7.776], [4.658, 2.689, 7.776], [3.106, 5.378, 7.775], [3.106, -0.002, 9.657], [1.554, 2.689, 9.668], [4.658, 2.689, 9.668], [3.106, 5.378, 9.666], [-1.549, 4.484, 10.296], [0.0, 1.791, 10.295], [1.55, 4.484, 10.296], [3.106, 1.787, 10.296], [-3.111, 5.376, 12.753], [-1.557, 2.69, 12.746], [1.551, 2.692, 12.748], [3.11, -0.005, 12.776], [-0.004, 1.792, 15.371], [-1.55, 4.479, 15.393], [3.107, 1.788, 15.389], [1.563, 4.474, 15.398], [0.007, -0.015, 18.128], [-1.556, 2.689, 18.122], [1.567, 2.69, 18.124], [3.125, -0.013, 18.117], [-0.007, 1.794, 20.737], [-1.567, 4.479, 20.8]]}}], "notes_on_the_results": {"notes": ["a negative interface energy may mean that the two crystals gain by reacting, or may come from where a free chemical potential was put in its range. The barrier is that of the arrangements found, and another search could give a different one", "the search could add or remove atoms at the chemical potentials given, as if from a reservoir, and the interface energy includes what that gained; had the two crystals been their only source, with pure elements left over, the same cells would give 0.59 J/m², or less if those elements reacted in turn"]}, "run_times": ["structure search with the learned potential PET-MAD, 3 runs (73 to 168 atoms): 406 to 775 s each on 16 vCPUs (AMD EPYC).", "r²SCAN relaxation in our DFT code, 2 runs (73 to 93 atoms): 130 to 173 s each on 16 vCPUs (AMD EPYC).", "r²SCAN single point in our DFT code (73 atoms): 173 s on 16 vCPUs (AMD EPYC).", "r²SCAN single point in our DFT code (93 atoms): 67 s on 16 vCPUs (AMD EPYC)."]}